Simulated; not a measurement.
{"formula": "SrMgGe2O6", "space_group": "C2/c", "property": "electric field gradients and quadrupole couplings", "method": {"name": "r²SCAN", "program": "dft", "known_error": "In our tests on 74 crystals, 83 quadrupole couplings of various elements lay typically 10% from the measured ones, and within 25% four times in five, though small ones can be far off."}, "notes": ["The gradients are for atoms at rest. Vzz is the tensor's principal value of largest size. A coupling is the size of eQVzz/h, for the isotope's tabulated quadrupole moment Q (Stone, IAEA, INDC(NDS)-0833, 2021). A site's number counts its element's sites in the structure's order.", "The remaining notes are on the crystal's structure and ground state.", "The gap in r²SCAN is typically 20 to 30% too narrow, by our tests."], "structure": {"cell": {"a": 10.225, "b": 9.265, "c": 5.49, "beta": 105.64}, "sites": [["Sr", "4e", 0, 0.1931, 0.25], ["Mg", "4e", 0, 0.5889, 0.25], ["Ge", "8f", 0.2191, 0.0969, 0.7906], ["O", "8f", 0.1065, 0.4176, 0.1294], ["O", "8f", 0.1426, 0.2599, 0.694], ["O", "8f", 0.1451, 0.0194, 0.0213]], "relaxed_in": "r²SCAN", "starting_structure": "a guess, made by putting other elements into another crystal's structure, and relaxing or resizing it with learned potentials"}, "values": {"sites": {"Sr": {"Vzz_1e21_V_per_m2": 7.65, "asymmetry": 0.11, "isotope": "87Sr", "quadrupole_coupling_size_MHz": 56.4, "highest_NQR_line_MHz": 9.4}, "Mg": {"Vzz_1e21_V_per_m2": -0.66, "asymmetry": 0.33, "Vzz_axis": "towards a neighbouring O", "isotope": "25Mg", "quadrupole_coupling_size_MHz": 3.18, "highest_NQR_line_MHz": 0.936}, "Ge": {"Vzz_1e21_V_per_m2": -12.0, "asymmetry": 0.65, "isotope": "73Ge", "quadrupole_coupling_size_MHz": 56.6, "highest_NQR_line_MHz": 9.11}, "O1": {"Vzz_1e21_V_per_m2": 10.0, "asymmetry": 0.1, "isotope": "17O", "quadrupole_coupling_size_MHz": 6.2, "highest_NQR_line_MHz": 1.86}, "O2": {"Vzz_1e21_V_per_m2": 10.3, "asymmetry": 0.05, "isotope": "17O", "quadrupole_coupling_size_MHz": 6.38, "highest_NQR_line_MHz": 1.91}, "O3": {"Vzz_1e21_V_per_m2": 10.4, "asymmetry": 0.49, "isotope": "17O", "quadrupole_coupling_size_MHz": 6.45, "highest_NQR_line_MHz": 1.86}}}, "ground_state": {"method": "r²SCAN", "program": "dft", "energy_above_hull_meV_per_atom": 0, "magnetic_order": "none"}, "run_times": {"this_property": ["r²SCAN single point with electric field gradients (20 atoms, 168 k-points): 9 s on 16 vCPUs (AMD EPYC)."]}}